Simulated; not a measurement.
{"formula": "Fe2CoInN", "space_group": "P4/mmm", "property": "magnetic ground state among collinear orders", "method": {"name": "r²SCAN", "program": "dft", "known_error": "On metals of V to Ni other than oxides and halides in our tests, it told rightly whether a magnet has a net moment or is an antiferromagnet in 82 of 96, made strong magnets' net moments 14% too large on average, and gave moments to 13 of 22 that have no magnetic order. Its competing phases and elements may have used any of our builds. Put on one zero, their energies agreed within 0.13 meV per atom in nine of ten, but about one magnetic run in fifty ended in another state."}, "notes": ["The moments are spins alone, and a site's is that within a sphere whose radius is about 0.4 of its atom's shortest bond.", "Moments that are too large can reverse the polarisation's sign, as they do in iron.", "In our tests r²SCAN made most magnetic metals' net moments too large, a few by over half. A weak moment can be several times too large, and even a large one may not be real."], "caution": "Some of these results are doubtful; see the notes after them.", "structure": {"cell": {"a": 3.852, "c": 3.922}, "sites": [["Fe", "2e", 0, 0.5, 0.5], ["Co", "1a", 0, 0, 0], ["In", "1c", 0.5, 0.5, 0], ["N", "1b", 0, 0, 0.5]], "relaxed_in": "r²SCAN", "starting_structure": "a calculated one from the Alexandria database"}, "values": {"magnetic_order": "ferromagnetic", "kind_of_order_is_decided_in_this_method": true, "net_moment_μB_per_formula_unit": 5.5, "magnetisation_T": 1.1, "site_moments_μB": {"Fe": 2.13, "Co": 1.15, "In": -0.1, "N": 0.07}, "spin_polarisation_at_fermi_level_percent": -57, "list_of_orders": [{"order": "parallel spins", "energy_meV_per_magnetic_atom": 0}, {"order": "spins opposed in half of the Fe–Fe pairs at 2.72 Å, all of the bridged Fe–Fe pairs at 3.85 Å and all of the Fe–Fe pairs at 3.92 Å (no moment on Co)", "energy_meV_per_magnetic_atom": 35}, {"order": "spins opposed in half of the Fe–Fe pairs at 2.72 Å, all of the bridged Fe–Fe pairs at 3.85 Å and none of the Fe–Fe pairs at 3.92 Å (no moment on Co)", "energy_meV_per_magnetic_atom": 52}]}, "ground_state": {"method": "r²SCAN", "program": "dft", "energy_above_hull_meV_per_atom": 161}, "notes_on_the_results": {"notes": ["By their coarse meshes of k-points, the list's energies can be several meV off.", "The polarisation is averaged over about 0.1 eV, and is negative since it favours the minority spin.", "The pairs that N bridges at over 140° are Fe–N–Fe at 3.85 Å (180°); and Co–N–Co at 3.92 Å (180°).", "This is the lowest state found from 17 collinear starts. The list's distances and energies, per Fe or Co atom, are from rougher runs with fewer k-points, on the structure relaxed from parallel spins. With the two compared states relaxed and with the full k-points, the best other state lies 18.8 meV per Fe or Co atom higher. The list leaves out further states, from +55 up.", "The best other state, which lay at +35 meV per Fe or Co atom in the rougher runs, has relaxed into a structure that differs from the ground state's by a strain of up to 3.3%. A start with parallel spins that is relaxed from there reaches no clearly lower form."]}}